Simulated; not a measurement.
{"material": "amorphous Ta₈₀Y₁₄Al₆ oxide", "nominal_atomic_percent": {"Al": 1.82, "O": 69.7, "Ta": 24.24, "Y": 4.24}, "how_its_cells_were_made": "The learned potential PET-MAD-S 1.6 cooled 6 melts of about 99 atoms (starting temperature 4200 to 4500 K) at 93 to 99 K/ps, with its pressure corrected to DFT's, to 45% of their starting temperature, and then to 300 K in a few ps. VASP, in r²SCAN+rVV10 without spin, then relaxed each glass's atoms and volume at 0 K. Springs kept the hot anions from pairing. So fast a quench leaves more disorder than a real glass has, and the composition may really crystallise or unmix.", "cell": "Number 5 of 6. One cell's values scatter about the glass's.", "atoms_in_the_cell": {"Al": 2, "O": 69, "Ta": 24, "Y": 4}, "structure": {"method": "A learned potential's quench, last relaxed in r²SCAN+rVV10 by our DFT code.", "cubic_cell_side_angstrom": 11.385, "positions_angstrom": {"Al": [[6.88, 7.96, 0.06], [7.59, 10.99, 8.5]], "O": [[5.76, 8.74, 10.28], [9.46, 6.8, 8.76], [6.72, 7.11, 1.6], [5.59, 7.22, 7.65], [5.38, 1.31, 0.61], [0.02, 2.44, 6.29], [7.02, 5.99, 5.76], [4.16, 10.33, 8.24], [6.75, 9.75, 0.99], [10.84, 8.12, 4.49], [10.08, 4.56, 6.78], [6.68, 6.3, 10.46], [7.86, 4.66, 7.96], [0.3, 5.25, 9.46], [10.75, 9.73, 10.99], [8.59, 10.07, 9.58], [6.22, 0.17, 5.87], [9.25, 6.53, 2.17], [1.7, 9.76, 1.58], [6.86, 10.26, 3.72], [5.42, 3.83, 9.37], [9.01, 4.7, 10.34], [4.44, 4.89, 6.76], [10.08, 2.92, 8.95], [9.64, 9.57, 2.26], [2.2, 7.35, 11.24], [8.94, 3.46, 1.44], [4.11, 7.09, 1.82], [2.13, 10.24, 10.3], [5.73, 8.34, 5.28], [0.21, 0.55, 8.72], [2.03, 0.16, 6.62], [5.27, 4.39, 1.27], [2.42, 2.76, 7.16], [3.34, 7.31, 5.86], [9.39, 1.1, 10.97], [10.63, 11.37, 6.08], [1.91, 7.36, 3.58], [10.2, 9.13, 7.78], [6.44, 0.56, 9.43], [1.15, 2.92, 4.19], [3.77, 1.98, 9.53], [7.72, 0.73, 1.71], [5.05, 2.31, 7.18], [0.34, 7.66, 1.48], [4.93, 5.81, 4.11], [9.35, 5.67, 4.68], [6.94, 3.21, 5.59], [2.27, 1.35, 1.44], [7.19, 3.02, 10.82], [9.26, 3.35, 4.52], [4.3, 10.85, 2.55], [1.27, 6.74, 7.42], [8.64, 8.1, 11.09], [5.95, 1.56, 3.47], [8.68, 9.27, 5.5], [1.67, 0.27, 4.02], [3.73, 1.91, 4.94], [2.9, 4.96, 9.08], [0.77, 5.52, 5.26], [1.03, 9.03, 6.08], [7.18, 4.7, 3.04], [11.02, 4.42, 2.98], [0.34, 7.9, 9.73], [3.32, 7.78, 8.92], [8.66, 0.75, 7.72], [6.74, 9.7, 7.59], [2.24, 5.05, 1.71], [11.38, 3.02, 0.23]], "Ta": [[2.29, 6.84, 1.79], [4.98, 8.74, 8.64], [9.1, 4.81, 2.91], [9.68, 2.86, 11.04], [10.55, 9.55, 6.04], [2.5, 11.24, 2.43], [10.33, 7.99, 2.69], [1.89, 6.57, 9.14], [6.87, 9.72, 5.59], [5.11, 6.5, 5.92], [11.11, 4.0, 4.98], [1.96, 1.6, 5.55], [1.14, 9.06, 11.2], [6.23, 11.09, 2.21], [5.57, 5.87, 2.31], [10.08, 5.01, 8.68], [10.43, 1.36, 7.65], [3.85, 3.6, 8.01], [1.54, 7.3, 5.5], [8.17, 4.59, 5.92], [9.8, 8.52, 9.62], [5.62, 1.83, 5.39], [5.55, 1.91, 10.26], [7.09, 4.73, 9.72]], "Y": [[6.76, 2.8, 1.81], [1.24, 3.21, 1.96], [2.53, 0.29, 8.7], [8.8, 10.58, 0.43]]}}, "density": {"method": "The volume that VASP's r²SCAN+rVV10 gave after the learned potential's quench.", "known_error": "It was 4% from the measured density (root mean square) in 45 oxide glasses and dense films.", "g_per_cm3": 6.59}, "thermal_conductivity": {"method": "Calculated by the harmonic theory of Allen and Feldman, in r²SCAN+rVV10 without spin, by our plane-wave PAW DFT code. That relaxed the cell's atoms again at its volume, to 0.003 eV/Å, and found its force constants by perturbation theory, at 500 eV and Γ. They were interpolated to 4×4×4 wavevectors, with the long-ranged forces of the Born charges. A mode's diffusivity sums its couplings to the others by the heat flux, and we gave that sum's delta function a Gaussian's standard deviation of 1.1 meV, which is four spacings of the lower half of the modes. The modes have Bose–Einstein statistics, and the structure is frozen at every temperature. Anharmonicity, the long free paths of sound waves, any electrons' heat and a film's interfaces are left out.", "known_error": "It usually reads low, and it failed its check on films. For about 55 bulk oxide glasses at room temperature, it gave a median 0.8 of the measured value, and 0.65 to 1.1 for eight in ten. About a quarter of those were measured as diffusivities, which we multiplied by our own heat capacities. For 19 oxide and nitride films the median was 0.8 too, but that range was 0.5 to 1.6, and it predicted the changes between one laboratory's films no better than assuming none. In–Zn and In–Ga–Zn oxides read 0.45 to 0.75, and no oxide of Hf or Zr could be checked. Other temperatures are nearly unchecked, and the cold values can be much lower still, as Si₃N₄'s was at 100 K.", "at_300_k_w_per_m_k": 0.643, "along_x_y_and_z_at_300_k_w_per_m_k": [0.63, 0.618, 0.681], "by_temperature_w_per_m_k": {"100 K": 0.356, "150 K": 0.468, "200 K": 0.545, "250 K": 0.601, "300 K": 0.643, "400 K": 0.699, "500 K": 0.733, "600 K": 0.755}}, "dielectric_response": {"method": "Perturbation theory in r²SCAN+rVV10 by our DFT code, on a shifted 2×2×2 mesh, with the ions' part from the harmonic modes at Γ. One soft mode can dominate that part in a cell.", "known_error": "These weren't themselves checked against measurements. In 356 oxide cells both constants were a median 2% above those of a method in VASP, whose static constant erred by about 25% against measured oxides. That one was 1.6 to 1.8 times too high for five of nine films with much La or Zr, and only 0.4 to 0.6 of the four highest measured constants, those of Nb₂O₅, SrTa₂O₆, LaLuO₃ and a bismuth borate.", "electronic_dielectric_constant": 3.79, "static_dielectric_constant": 15.3, "mean_born_charges_e": {"Al": 3.72, "O": -2.33, "Ta": 5.71, "Y": 4.08}}, "run_times": ["r²SCAN+rVV10 relaxation, perturbation theory with a field and Allen–Feldman sums in our DFT code (99 atoms): 570 s on 16 vCPUs (AMD EPYC)."]}